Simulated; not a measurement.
{"formula": "C", "space_group": "P6_3/mmc", "property": "relaxed structure and ground state", "method": {"name": "PBE0", "program": "dft", "in_general": "The crystal is relaxed with density functional theory in a plane-wave PAW code, using PBE0, a hybrid functional with a quarter of exact exchange, with spin. DFT starts from a learned potential's guess (PET-MAD or PET-OMat) where that lies near the starting structure, and from the starting structure too where the guess goes far. A few collinear magnetic orders are tried wherever a moment survives, and the relaxation keeps the starting symmetry unless such an order lowers it. All this is at 0 K, for perfectly ordered crystals, without zero-point energy, spin–orbit coupling, a Hubbard U or long-range dispersion forces. Here r²SCAN relaxes each crystal first and searches its magnetic orders. PBE0 then relaxes it again on a coarser k-mesh, and its energy is corrected to the usual mesh by the change that r²SCAN shows between the two. In HSE06, where we tested it, that leaves an error of about 2 meV per atom in an insulator, and up to 20 in a metal. Where both functionals give a crystal no moments and a gap of over 0.15 eV, and r²SCAN shows that the coarser mesh displaces its structure, that is corrected in the same way."}, "caution": "Some of these results are doubtful; see the notes after them.", "structure": {"cell": {"a": 2.449, "c": 8.318}, "sites": [["C", "2b", 0, 0, 0.25], ["C", "2c", "1/3", "2/3", 0.25]], "relaxed_in": "PBE0", "starting_structure": "a measured one from the Crystallography Open Database", "before_relaxation": {"space_group": "P6_3/mmc", "cell": {"a": 2.464, "c": 6.711}, "sites": [["C", "2b", 0, 0, 0.25], ["C", "2c", "1/3", "2/3", 0.25]]}}, "values": {"volume_Å3_per_atom": 10.8, "density_g_per_cm3": 1.85, "formation_energy_eV_per_atom": 0.0, "magnetic_order": "none"}, "measured": ["Measured at an unlisted temperature: a = 2.464 Å and c = 6.711 Å (Trucano and Chen, Nature, 1975; COD 9011577). The relaxed volume is 22.4% larger."], "notes_on_the_results": {"notes": ["Relaxed C: space group P6_3/mmc, 4 atoms in the primitive cell, 10.80 Å³ per atom, 1.85 g/cm³", "Neighbours: C1 has 3 C at 1.41 Å. C2 has 3 C at 1.41 Å.", "The strongest bonds, judged by their lengths, form layers, and the shortest contact between those is C–C at 4.16 Å.", "DFT ends in this structure both from the starting structure and from a learned potential's guess.", "Formation energy: 0.000 eV per atom, from graphite (space group P6_3/mmc).", "Magnetism: no moments.", "r²SCAN had relaxed the crystal to 9.22 Å³ per atom.", "Band gap (PBE0): not settled. The run ends with no gap, but an unscreened hybrid keeps a slight overlap of bands that its start had, so a gap of a few tenths of an eV isn't ruled out."], "on_the_method": {"caveats": ["Its layers, chains or molecules are all but unbound in this functional, so its volume probably depends on where the relaxation stopped."]}}, "run_times": {"this_calculation": ["r²SCAN single point, 4 runs (4 atoms): from 1 s (676 k-points) to 3 s (5,832 k-points) on 4 vCPUs (AMD EPYC), summing to 10 s.", "r²SCAN relaxation, 4 runs (4 atoms): from 2 s (192 k-points, 4 steps) to 8 s (1,125 k-points, 10 steps) on 4 vCPUs (AMD EPYC), summing to 17 s.", "r²SCAN relaxation (4 atoms, 7,290 k-points, 5 steps): 7 s on 16 vCPUs (Intel Xeon).", "PBE0 relaxation, 2 runs (4 atoms): 21 s (676 k-points, 2 steps) and 94 s (845 k-points, 14 steps) on 16 vCPUs.", "r²SCAN single point with band energies, 4 runs (4 atoms, 1,280 k-points): from 1 s (bands at 7 k-points) to 5 s (bands at 1,153 k-points) on 4 vCPUs (AMD EPYC), summing to 9 s.", "PBE0 single point (4 atoms, 484 k-points): 3 s on 16 vCPUs (AMD EPYC).", "PBE0 single point with band energies (4 atoms, 484 k-points, bands at 2 k-points): 16 s on 16 vCPUs (Intel Xeon).", "Together these used 40 vCPU-minutes."]}}